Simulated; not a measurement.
{"formula": "Ca2NiWO6", "space_group": "C2/m", "property": "orbital make-up of the electronic states", "method": {"name": "r²SCAN+U (U = 2.4 eV on Ni and 3 eV on W), with Löwdin's projections of the states", "program": "our DFT code", "known_error": "In our tests on eleven compounds of Cr to Ni, VASP's U, which acts on other orbitals than our DFT code's, gave the d states 1 to 9 points more of the valence edge, in one made the lowest empty state another band's, and moved the d states' centre up by up to 0.4 eV and the anion's p down by up to 0.6 in the five where those were compared, while another choice of orbitals often changes a share by 10 to 60% of itself."}, "notes": ["Our DFT code projects the states on free atoms' orbitals, made orthogonal by Löwdin's method, and our own script averages over energy, so counts and shares are approximate.", "A shell's centre is the mean energy of the middle 80% of its filled states, over all its element's atoms, and its marks are the means around their 10% and 90% points. Its count includes its share of the bonds, so a formally empty shell has one too.", "What a shell has below the lowest energy that is counted, as in the 2s bands of N, O and F, is left out, so its count can be short.", "Energies are from the valence-band top, and states are counted down to −12 eV. A shell may have gaps between its marks, so its centre is a mean and needn't be a level. Weight in a distant band can pull a mark far out, and the centre too.", "The U lowers the filled states of the shell that it acts on and raises the empty ones, so these figures depend on its size.", "The shares of the highest filled and the lowest empty state are means over any states that are degenerate with them. Those within 0.3 eV can differ, since a flatter band nearby can outweigh that state.", "The rest of the states lies in shells that aren't named, such as most elements' outer s, or in no orbital, as between the atoms. Most metals' empty p shells aren't projected on, so their neighbours' counts and shares take in part of that weight.", "The empty d shell of Ca is projected on for the shares, and not for the counts.", "The d shell of Ca is wide enough to take in part of the neighbours' states, so its weight in the filled states can be too high.", "These states are calculated without spin–orbit coupling, which would split W 5d.", "The remaining notes are on the crystal's structure and ground state.", "In our tests on oxides of divalent Mn or Ni, the gap in r²SCAN with a U was mostly too narrow, by up to 1.8 eV.", "r²SCAN+U can choose the wrong magnetic order, or give one to a crystal that really has none."], "structure": {"cell": {"a": 9.445, "b": 5.47, "c": 5.484, "beta": 125.32}, "sites": [["Ca", "4i", 0.2505, 0, 0.7336], ["Ni", "2a", 0, 0, 0], ["W", "2d", 0, 0.5, 0.5], ["O", "4i", 0.2615, 0, 0.1647], ["O", "8j", 0.0529, 0.256, 0.3132]], "relaxed_in": "r²SCAN+U (U = 2.4 eV on Ni and 3 eV on W)", "starting_structure": "a calculated one from the Alexandria database"}, "values": {"filled_shells": {"Ni 3d": {"electrons_per_atom": 8.2, "centre_eV": -2.4, "lower_mark_eV": -5.1, "upper_mark_eV": -0.5}, "W 5d": {"electrons_per_atom": 3.0, "centre_eV": -4.61, "lower_mark_eV": -5.7, "upper_mark_eV": -2.8}, "O 2p": {"electrons_per_atom": 5.1, "centre_eV": -2.61, "lower_mark_eV": -5.2, "upper_mark_eV": -0.7}}, "shares_within_0.3_eV_of_the_valence_band_top_percent": {"O 2p": 70, "Ni 3d": 25, "Ca 3d": 1, "W 5d": 1, "the rest": 3}, "shares_within_0.3_eV_of_the_conduction_band_bottom_percent": {"W 5d": 59, "O 2p": 23, "Ni 3d": 7, "Ca 3d": 5, "the rest": 6}, "shares_of_the_highest_filled_state_percent": {"O 2p": 68, "Ni 3d": 28, "Ca 3d": 1, "the rest": 2}, "shares_of_the_lowest_empty_state_percent": {"W 5d": 64, "O 2p": 22, "Ca 3d": 9, "the rest": 5}}, "ground_state": {"method": "r²SCAN+U", "program": "our DFT code", "energy_above_hull_meV_per_atom": 21, "magnetic_order": "antiferromagnetic"}, "notes_on_the_results": {"notes": ["The remaining notes are on the crystal's structure and ground state.", "The crystal lies 21 meV per atom above another structure of this formula, a measured one (COD 7222333) in space group P2_1/c."]}, "run_times": {"this_property": ["Our DFT code, r²SCAN+U single point with density of states, 2 runs (20 atoms, 108 k-points, 1,008-point k-mesh for the density of states, spin-polarised): 38 to 76 s each on 16 vCPUs.", "Of these, the runs added for the analysis of the shells (methods run: r²SCAN+U) used 20 vCPU-minutes.", "Of these, the runs added for the analysis of the band edges (methods run: r²SCAN+U) used 10 vCPU-minutes.", "A calculation may also rest on runs that weren't added for it."]}}